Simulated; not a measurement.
{"step": "Mo((CH3)3CN)2(N(CH3)2)2* → Mo((CH3)3CN)(N(CH3)2)2* + (CH3)3CN*", "covered_by": "N(CH3)2*, 3 in the cell, or 1.7 a nm²", "face": "Mo(110)", "about": "Part of a network of reactions for the thermal atomic layer deposition of Mo on itself. The slab was cut from the crystal at rev-vdW-DF2's lattice (a = 3.149 Å), and is 6.7 Å thick, with its lowest 50% of atoms held. In rev-vdW-DF2's tests of this slab with Cl, CO and an adatom, a finer k-mesh than the energies' moved an energy of adsorption by up to 0.03 eV (1.5%), a wider cell (where the site was the same) by 0.02 eV (0.8%), and more held layers by 0.02 eV (0.9%), where the percentages are of those energies' mean size. ", "method": "Plane-wave PAW DFT in our DFT code. rev-vdW-DF2 made the structures and vibrations, from starts that learned potentials proposed, and r²SCAN+rVV10, optB88-vdW and RPBE are single points on those structures. optB88-vdW is close kin to rev-vdW-DF2, so their agreement shows little. RPBE has no dispersion, so it binds large fragments too weakly, to the slab and to each other. A star marks what is adsorbed. Energies are electronic, with no zero-point energy unless they say so. PET-MAD ran with D3 dispersion. The slab is Mo100, with its lowest 50 atoms held, in a cell of 1.75 nm² by 25 Å, with a dipole correction. Its k-mesh is 2×2 shifted for structures and 3×3 for energies, which are extrapolated from a Gaussian smearing of 0.2 eV. Each energy had a search for lower electronic states. rev-vdW-DF2's also tested for a magnet, and the other methods have spin only where it found one. In a bond or a structure the slab's atoms are marked (s) and the layer's (l), and z is from the slab's highest atom under the layer alone. Atoms count as bonded within 1.22 times the sum of their covalent radii plus 0.1 Å, and hollows of different stacking aren't told apart. Wavenumbers are with the slab held still, so by the reduced mass the stretch of a bond to one of its atoms is too low, by up to about half where that atom is much the lighter. The layer is held still too, so the stretch of a heavy atom's bond to one of its light atoms can be several times too low. The layer's copies are spectators, and whatever the equation names is added to them. Every structure has that same count, which stay whole on the slab but are arranged anew, and its energy is taken against the layer alone, as its own search arranged it, which needn't be the lowest way. What is added can squeeze the spectators into the rest of a small cell, which can cost more than on a wide face at this coverage. Only a metal atom that is added, bare or in a complex, may bond to spectators, and not if one of its ligands is their like. Any other bond to one counts as another species, and so as another step. Whether such a layer would form, or last at a process's temperature, isn't tested here. Each reactant and product is at its lowest found, in a cell of its own with the whole layer. But Mo((CH3)3CN)2(N(CH3)2)2* was sought by landing the free molecule, so a lower form may lie behind a barrier. A path may pass through such a form, and the values still count from the given one.", "the_layer_alone_in_rev-vdW-DF2": {"copies_by_their_bonds": {"N to 2 Mo": 3}}, "search": "The learned potential PET-MAD began 18 scans and 40 guesses with the bonds half made, tried tops in 80 further arrangements of the spectators, and refined the lowest. DFT tried 2 of its lowest paths, and a lower one may exist. Moves between sites, of the spectators too, are taken to be faster than the step.", "known_errors": ["Against 15 barriers of small molecules on Ru, Rh, Ir and NiAl, derived from measurements (three are those of functionals that match molecular beams, one of them RPBE), the mean absolute error was 0.41 eV (46% of the mean size) in rev-vdW-DF2, 0.50 (55%) in r²SCAN+rVV10, 0.35 (39%) in optB88-vdW and 0.16 (18%) in RPBE. On average rev-vdW-DF2 put the 7 from the gas 0.56 eV (77%) too low, the 5 splittings on the surface 0.29 eV (31%) too low and the 3 recombinations 0.28 eV (22%) too high. In rev-vdW-DF2, 29 differences between them of over 0.2 eV (0.87 on average) were 58% off, and 86% had the right sign. So rev-vdW-DF2 missed our pass mark (0.2 eV and 25%, with differences under 50% off and 85% right in sign). RPBE met it. Trends between faces are barely tested. No measured case had a halogen, a precursor or a large ligand, or was on Mo or a silicide.", "In all 26 whole reactions that were checked against tabulated enthalpies (of metal halides, carbonyls and RuO₄), all four methods put the way from the gaseous precursor to the film too far uphill, by a mean 1.6 to 1.9 eV a molecule (47% to 57% of the mean size). Their spread doesn't show this error, and how it's shared among the steps is unknown.", "That check is of clean faces. Among spectators only two values were checked, water's binding among O on Ru and CO's barrier to burning among O on Rh (with 0.44 of a layer, against the measured 0.5), and the mean absolute error was 0.18 eV (20% of the mean size) in rev-vdW-DF2, 0.33 (37%) in r²SCAN+rVV10, 0.18 (21%) in optB88-vdW and 0.27 (30%) in RPBE. These are too few for a pass.", "A lower arrangement may exist. A fragment that is no step's reactant has seldom had such a start.", "Of 161 random states and tops on covered faces, a search twice as long from another seed found one lower by over 0.1 eV for 29 (18%), by 1.12 eV at most, and only a higher one for 25. It found one for 1 of the 2 that had none.", "In 14 random cases with no spin in the narrower cells, VASP's r²SCAN+rVV10 gave the saddles' heights over their two ends within 0.008 eV of this program's on average (1.0% of their mean size), and 0.04 eV at worst."], "outcome": "The top is a saddle that was converged on DFT's forces, with a negative curvature along its mode. DFT relaxations from its two sides gave the structures before and after it. Those could stop at 0.05 eV/Å, so either may be a shelf and no true minimum.", "top_above_the_reactants_eV": {"covered": {"rev-vdW-DF2": 0.18, "r²SCAN+rVV10": 0.14, "optB88-vdW": 0.25, "RPBE": 0.48, "range": "0.34 eV, 130% of their mean size (0.11 eV without RPBE)"}, "clean": {"rev-vdW-DF2": 0.46, "r²SCAN+rVV10": 0.46, "optB88-vdW": 0.44, "RPBE": 0.21}}, "top_above_the_free_molecule_eV": {"covered": {"rev-vdW-DF2": -3.9, "r²SCAN+rVV10": -4.51, "optB88-vdW": -4.0, "RPBE": 0.97, "range": "5.48 eV, 164% of their mean size (0.61 eV without RPBE)", "signs": "differ, but only by RPBE's"}, "clean": {"rev-vdW-DF2": -4.22, "r²SCAN+rVV10": -4.81, "optB88-vdW": -4.24, "RPBE": -0.22}}, "rise_of_the_top_from_the_clean_face_eV": {"rev-vdW-DF2": 0.32, "r²SCAN+rVV10": 0.31, "optB88-vdW": 0.25, "RPBE": 1.19, "range": "0.94 eV, 182% of their mean size (0.07 eV without RPBE)", "signs": "agree"}, "entrance": "PET-MAD pressed the molecule through the layer onto the slab and lifted it off in several ways, and DFT relaxed only the highest point of the lowest one or two, with the height of its centre held and springs that keep its bonds from stretching far, which can raise it. A point whose layer then moved by over 0.8 Å is passed over, so the easiest way in may be lower. It lay 3.9 Å from the slab, and at -0.38 eV against the free molecule in rev-vdW-DF2. So no clear barrier over the gas was seen, but the potential may hide one further in. The layer moved by up to 0.3 Å in that relaxation, so a point further in may lie higher.", "rates": {"about": "By transition-state theory, at kT/h over the highest in free energy of the top and the two sides, with no tunnelling, diffusion or count of equivalent paths. Where two fragments meet, a constant is per site, and is to be multiplied by both coverages. The adsorbate's atoms vibrate harmonically on a rigid slab, with imaginary modes and those under 50 cm⁻¹ raised to that, which understates the entropy of what is loosely bound. They leave out the layer's own vibrations and the entropy of its arrangements. The products apart have no energy here, so no rise to them is counted.", "°C": [200, 300, 400], "forward": {"rev-vdW-DF2_zero_point_change_to_the_top_eV": -0.08, "rev-vdW-DF2_prefactor_over_the_top_at_300_°C_per_s": "9.5e+12", "log10_rate_constant_per_s": {"rev-vdW-DF2": [11.8, 12.1, 12.2], "r²SCAN+rVV10": [12.2, 12.4, 12.5], "optB88-vdW": [11.1, 11.5, 11.7], "RPBE": [8.6, 9.4, 10.0], "range": [3.6, 3.0, 2.5], "range_without_RPBE": [1.1, 0.9, 0.8]}}, "from_the_gas": {"about": "Of an ideal gas that is trapped at every collision, and then either leaves or takes this step, on 15 sites a nm². It assumes a free way to where the path begins, which may be a ready hole in the layer, so the real chance may be orders of magnitude lower.", "collisions_per_site_and_s_at_10_Pa": [4500.0, 4100.0, 3700.0], "log10_chance_per_collision_if_the_way_in_is_free": {"rev-vdW-DF2": [0.0, 0.0, 0.0], "r²SCAN+rVV10": [0.0, 0.0, 0.0], "optB88-vdW": [0.0, 0.0, 0.0], "RPBE": [-20.7, -19.0, -17.8], "range": [20.7, 19.0, 17.8], "range_without_RPBE": [0.0, 0.0, 0.0]}}}, "in_rev-vdW-DF2": {"apart": {"Mo((CH3)3CN)2(N(CH3)2)2*": "Mo to 4 Mo; H to 1 Mo; N to 1 Mo (×3)"}, "along_the_path": {"before": {"eV_against_the_top_on_the_structures_mesh": -0.06, "parting_Mo1–N15_Å": 2.16, "bonded": "Mo to 3 Mo; H to 1 Mo; N to 2 Mo; N to 1 Mo (×2)"}, "top": {"eV_against_the_top_on_the_structures_mesh": 0.0, "parting_Mo1–N15_Å": 2.45, "bonded": "Mo to 3 Mo; N to 3 Mo; N to 1 Mo (×2)"}, "after": {"eV_against_the_top_on_the_structures_mesh": -0.97, "parting_Mo1–N15_Å": 4.13, "bonded": "Mo to 3 Mo; N to 3 Mo; N to 1 Mo (×2)"}}, "at_the_top": {"bonds_to_the_slab_Å": {"Mo1–Mo(s)": [2.55, 2.67, 2.83], "N15–Mo(s)": [2.09, 2.24, 2.58], "N29–Mo(s)": [2.0], "N34–Mo(s)": [2.23]}, "own_bonds_Å": {"C2–C6": 1.53, "C6–C7": 1.53, "C6–C11": 1.54, "Mo1–N15": 2.45, "C6–N15": 1.51, "C16–C20": 1.54, "C20–C21": 1.54, "C20–C25": 1.53, "Mo1–N29": 2.0, "C20–N29": 1.48, "Mo1–N34": 2.22, "C30–N34": 1.47, "N34–C35": 1.46, "Mo1–N43": 2.03, "C39–N43": 1.46, "N43–C44": 1.43, "C44–H45": 1.14}, "bader_charge_e": -1.78, "bader_charges_e": {"Mo1": 1.18, "C2": 0.02, "C6": 0.34, "C7": -0.01, "C11": -0.08, "N15": -1.22, "C16": 0.01, "C20": 0.36, "C21": 0.02, "C25": 0.01, "N29": -1.13, "C30": 0.3, "N34": -1.07, "C35": 0.31, "C39": 0.33, "N43": -1.07, "C44": 0.3}, "work_function_eV": {"the_layer_alone": 3.85, "with_it": 3.05}, "wavenumbers_cm-1": "112i 64 72 81 94 99 109 113 127 133 149 154 166 178 185 189 197 207 213 218 228 230 243 256 267 272 276 281 289 297 304 321 326 338 352 368 372 395 400 412 437 447 485 492 503 519 526 533 566 755 774 855 867 873 893 897 911 915 919 920 940 980 985 987 999 1005 1019 1047 1055 1081 1104 1105 1125 1138 1146 1160 1178 1179 1182 1187 1199 1280 1301 1322 1324 1327 1330 1350 1352 1358 1370 1375 1382 1390 1394 1400 1401 1411 1414 1416 1420 1427 1429 1431 1436 1443 1445 1450 1453 1459 1482 2462 2607 2720 2758 2814 2818 2823 2831 2842 2853 2879 2882 2900 2902 2909 2941 2947 2950 2954 2957 2965 2980 3009 3017 3037 3038 3045 3045 3051 3060", "to_the_nearest_spectators_Å": ["H47–H(l) 2.22", "H32–H(l) 2.23", "C25–H(l) 2.62"], "structure_Å": "Mo1 0.00 0.00 2.10; C2 1.76 -2.01 3.99; H3 0.90 -1.37 4.22; H4 1.96 -2.62 4.88; H5 2.63 -1.38 3.79; C6 1.46 -2.90 2.78; C7 0.29 -3.81 3.13; H8 -0.61 -3.22 3.34; H9 0.53 -4.42 4.02; H10 0.05 -4.51 2.30; C11 2.73 -3.75 2.59; H12 3.02 -4.28 3.51; H13 2.54 -4.59 1.85; H14 3.58 -3.12 2.28; N15 1.18 -2.08 1.55; C16 1.70 1.53 4.55; H17 0.69 1.97 4.55; H18 1.63 0.46 4.79; H19 2.28 2.01 5.36; C20 2.40 1.76 3.20; C21 2.67 3.27 3.06; H22 3.29 3.60 3.91; H23 3.27 3.48 2.15; H24 1.76 3.88 3.04; C25 3.78 1.09 3.21; H26 3.71 -0.01 3.14; H27 4.38 1.44 2.34; H28 4.34 1.36 4.12; N29 1.61 1.18 2.09; C30 -2.64 1.67 2.89; H31 -3.16 0.73 2.64; H32 -3.30 2.50 2.55; H33 -2.53 1.75 3.99; N34 -1.34 1.76 2.21; C35 -0.84 3.09 2.55; H36 0.17 3.25 2.12; H37 -1.52 3.90 2.20; H38 -0.75 3.23 3.65; C39 -1.47 -0.73 4.62; H40 -0.71 0.02 4.92; H41 -2.45 -0.35 4.95; H42 -1.27 -1.66 5.18; N43 -1.43 -0.95 3.18; C44 -2.57 -1.68 2.71; H45 -3.30 -1.03 2.12; H46 -2.28 -2.53 2.05; H47 -3.19 -2.10 3.53; Mo(s) -0.29 -1.39 -0.01; Mo(s) -1.24 1.19 0.06; Mo(s) 1.59 1.21 0.09; Mo(s) 0.61 -3.98 -0.10; Mo(s) 2.48 -1.45 0.03; H(l) -3.75 -4.25 3.39; H(l) -3.87 4.53 3.28; H(l) 6.06 -0.20 3.43"}}, "notes": ["In RPBE the reactant lies above the free molecule at this structure, so barriers and rates from that state mean little there."], "run_times": ["a search for a fragment's layers with the learned potential PET-MAD (217 atoms): 5,768 s on 16 vCPUs (AMD EPYC).", "anneals by molecular dynamics, and relaxations with a learned potential, and not DFT (127 atoms): 140 s on one shared H100.", "relaxations with a learned potential, and not DFT (127 atoms): 2 s on one shared H100.", "rev-vdW-DF2 relaxation of a slab in our DFT code, 4 runs (127 atoms): 183 to 674 s each on 16 vCPUs (AMD EPYC, Intel Xeon).", "rev-vdW-DF2 single point on a slab in our DFT code, with a search for lower electronic states, 2 runs (127 atoms): 65 to 1,204 s each on 16 vCPUs (AMD EPYC, Intel Xeon).", "a search for a fragment's poses with the learned potential PET-MAD (147 atoms): 1,526 s on 16 vCPUs (AMD EPYC).", "a search for a step's saddles with the learned potential PET-MAD, 3 runs (147 to 174 atoms): 925 to 3,187 s each on 16 vCPUs (AMD EPYC, Intel Xeon).", "a search for a fragment's poses among spectators with the learned potential PET-MAD (174 atoms): 1,993 s on 16 vCPUs (Intel Xeon).", "rev-vdW-DF2 search for a saddle and its ends in our DFT code, with the learned potential PET-MAD choosing the steps (174 atoms): 2,643 s on 16 vCPUs (Intel Xeon).", "r²SCAN+rVV10 single point on a slab in our DFT code, with a search for lower electronic states, 2 runs (127 to 174 atoms): 257 to 384 s each on 16 vCPUs (AMD EPYC).", "optB88-vdW single point on a slab in our DFT code, with a search for lower electronic states, 2 runs (127 to 174 atoms): 151 to 238 s each on 16 vCPUs (AMD EPYC, Intel Xeon).", "RPBE single point on a slab in our DFT code, with a search for lower electronic states, 2 runs (127 to 174 atoms): 202 to 207 s each on 16 vCPUs (Intel Xeon).", "a run of our DFT code that needed more memory (174 atoms): 553 s on 16 vCPUs (Intel Xeon).", "rev-vdW-DF2 single point on a slab in our DFT code, with a search for lower electronic states (174 atoms): 535 s on 32 vCPUs (Intel Xeon).", "rev-vdW-DF2 force constants of an adsorbate by finite differences in our DFT code, 8 runs (174 atoms): 1,165 to 4,844 s each on 16 vCPUs (AMD EPYC, Intel Xeon)."]}